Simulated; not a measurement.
{"formula": "C15H11Cl2NO4", "space_group": "P-1", "property": "electric field gradients and quadrupole couplings", "method": {"name": "r²SCAN+rVV10", "program": "dft", "known_error": "In our tests on 74 crystals, 83 quadrupole couplings of various elements lay typically 10% from the measured ones, and within 25% four times in five, though small ones can be far off."}, "notes": ["The gradients are for atoms at rest. Vzz is the tensor's principal value of largest size. A coupling is the size of eQVzz/h, for the isotope's tabulated quadrupole moment Q (Stone, IAEA, INDC(NDS)-0833, 2021). A site's number counts its element's sites in the structure's order.", "Our tests had no ²H, and no ¹⁴N in a molecule. Where water or a CH₃, NH₃ or NH₄ group turns, a measured coupling is an average, and can be far smaller."], "caution": "Some of these results are doubtful; see the notes after them.", "structure": {"cell": {"a": 7.2, "b": 8.56, "c": 11.932, "alpha": 77.4, "beta": 82.74, "gamma": 83.31}, "sites": [["C", "2i", 0.0355, 0.275, 0.1528], ["C", "2i", 0.0415, 0.5674, 0.8553], ["C", "2i", 0.0831, 0.8398, 0.8514], ["C", "2i", 0.2012, 0.5563, 0.5681], ["C", "2i", 0.222, 0.7176, 0.5603], ["C", "2i", 0.2305, 0.5233, 0.8679], ["C", "2i", 0.2638, 0.4891, 0.4724], ["C", "2i", 0.2738, 0.8014, 0.865], ["C", "2i", 0.3039, 0.8087, 0.4587], ["C", "2i", 0.3446, 0.6412, 0.8728], ["C", "2i", 0.3452, 0.5767, 0.3705], ["C", "2i", 0.3651, 0.7389, 0.3633], ["C", "2i", 0.3987, 0.9286, 0.872], ["C", "2i", 0.4503, 0.8299, 0.2511], ["C", "2i", 0.4719, 0.0139, 0.7514], ["H", "2i", 0.1376, 0.483, 0.6459], ["H", "2i", 0.1839, 0.242, 0.1592], ["H", "2i", 0.1731, 0.7725, 0.6337], ["H", "2i", 0.2869, 0.3991, 0.8753], ["H", "2i", 0.3163, 0.9352, 0.4538], ["H", "2i", 0.3145, 0.0163, 0.9166], ["H", "2i", 0.3602, 0.0414, 0.6937], ["H", "2i", 0.3937, 0.5209, 0.2978], ["H", "2i", 0.421, 0.067, 0.2861], ["H", "2i", 0.4919, 0.6086, 0.8853], ["H", "2i", 0.4826, 0.1625, 0.9869], ["O", "2i", 0.1821, 0.2398, 0.5728], ["O", "2i", 0.2879, 0.2639, 0.3923], ["O", "2i", 0.4425, 0.137, 0.0695], ["O", "2i", 0.4607, 0.7711, 0.1656], ["N", "2i", 0.2433, 0.3188, 0.4797], ["Cl", "2i", 0.0123, 0.9618, 0.1622], ["Cl", "2i", 0.1053, 0.5769, 0.1508]], "relaxed_in": "r²SCAN+rVV10", "starting_structure": "a measured one from the Crystallography Open Database"}, "values": {"sites": {"C1": {"Vzz_1e21_V_per_m2": 2.37, "asymmetry": 0.39}, "C2": {"Vzz_1e21_V_per_m2": -3.49, "asymmetry": 0.69}, "C3": {"Vzz_1e21_V_per_m2": -3.35, "asymmetry": 0.71}, "C4": {"Vzz_1e21_V_per_m2": 3.64, "asymmetry": 0.25}, "C5": {"Vzz_1e21_V_per_m2": 3.14, "asymmetry": 0.1}, "C6": {"Vzz_1e21_V_per_m2": 2.48, "asymmetry": 0.26}, "C7": {"Vzz_1e21_V_per_m2": -3.07, "asymmetry": 0.69}, "C8": {"Vzz_1e21_V_per_m2": 2.33, "asymmetry": 0.21}, "C9": {"Vzz_1e21_V_per_m2": 3.82, "asymmetry": 0.08}, "C10": {"Vzz_1e21_V_per_m2": 2.94, "asymmetry": 0.09}, "C11": {"Vzz_1e21_V_per_m2": 3.85, "asymmetry": 0.24}, "C12": {"Vzz_1e21_V_per_m2": 2.38, "asymmetry": 0.31}, "C13": {"Vzz_1e21_V_per_m2": 3.02, "asymmetry": 0.49}, "C14": {"Vzz_1e21_V_per_m2": 5.26, "asymmetry": 0.21}, "C15": {"Vzz_1e21_V_per_m2": 0.72, "asymmetry": 0.19}, "H1": {"Vzz_1e21_V_per_m2": 2.82, "asymmetry": 0.03, "isotope": "2H", "quadrupole_coupling_size_MHz": 0.195, "highest_NQR_line_MHz": 0.148}, "H2": {"Vzz_1e21_V_per_m2": 2.79, "asymmetry": 0.08, "isotope": "2H", "quadrupole_coupling_size_MHz": 0.193, "highest_NQR_line_MHz": 0.149}, "H3": {"Vzz_1e21_V_per_m2": 2.84, "asymmetry": 0.06, "isotope": "2H", "quadrupole_coupling_size_MHz": 0.196, "highest_NQR_line_MHz": 0.15}, "H4": {"Vzz_1e21_V_per_m2": 2.87, "asymmetry": 0.06, "isotope": "2H", "quadrupole_coupling_size_MHz": 0.198, "highest_NQR_line_MHz": 0.152}, "H5": {"Vzz_1e21_V_per_m2": 2.78, "asymmetry": 0.06, "isotope": "2H", "quadrupole_coupling_size_MHz": 0.192, "highest_NQR_line_MHz": 0.147}, "H6": {"Vzz_1e21_V_per_m2": 2.56, "asymmetry": 0.05, "isotope": "2H", "quadrupole_coupling_size_MHz": 0.177, "highest_NQR_line_MHz": 0.135}, "H7": {"Vzz_1e21_V_per_m2": 2.64, "asymmetry": 0.06, "isotope": "2H", "quadrupole_coupling_size_MHz": 0.182, "highest_NQR_line_MHz": 0.139}, "H8": {"Vzz_1e21_V_per_m2": 2.84, "asymmetry": 0.02, "isotope": "2H", "quadrupole_coupling_size_MHz": 0.196, "highest_NQR_line_MHz": 0.148}, "H9": {"Vzz_1e21_V_per_m2": 2.68, "asymmetry": 0.06, "isotope": "2H", "quadrupole_coupling_size_MHz": 0.185, "highest_NQR_line_MHz": 0.141}, "H10": {"Vzz_1e21_V_per_m2": 2.83, "asymmetry": 0.05, "isotope": "2H", "quadrupole_coupling_size_MHz": 0.196, "highest_NQR_line_MHz": 0.149}, "H11": {"Vzz_1e21_V_per_m2": 3.57, "asymmetry": 0.16, "isotope": "2H", "quadrupole_coupling_size_MHz": 0.246, "highest_NQR_line_MHz": 0.194}, "O1": {"Vzz_1e21_V_per_m2": -22.3, "asymmetry": 0.64, "isotope": "17O", "quadrupole_coupling_size_MHz": 13.8, "highest_NQR_line_MHz": 3.88}, "O2": {"Vzz_1e21_V_per_m2": -22.3, "asymmetry": 0.66, "isotope": "17O", "quadrupole_coupling_size_MHz": 13.8, "highest_NQR_line_MHz": 3.86}, "O3": {"Vzz_1e21_V_per_m2": -16.6, "asymmetry": 0.97, "isotope": "17O", "quadrupole_coupling_size_MHz": 10.3, "highest_NQR_line_MHz": 2.73}, "O4": {"Vzz_1e21_V_per_m2": -17.4, "asymmetry": 0.21, "isotope": "17O", "quadrupole_coupling_size_MHz": 10.7, "highest_NQR_line_MHz": 3.2}, "N": {"Vzz_1e21_V_per_m2": -2.46, "asymmetry": 0.01, "isotope": "14N", "quadrupole_coupling_size_MHz": 1.22, "highest_NQR_line_MHz": 0.916}, "Cl1": {"Vzz_1e21_V_per_m2": 35.0, "asymmetry": 0.15, "Vzz_axis": "towards a neighbouring C", "isotope": "35Cl", "quadrupole_coupling_size_MHz": 69.2, "highest_NQR_line_MHz": 34.7}, "Cl2": {"Vzz_1e21_V_per_m2": 34.9, "asymmetry": 0.12, "Vzz_axis": "towards a neighbouring C", "isotope": "35Cl", "quadrupole_coupling_size_MHz": 68.9, "highest_NQR_line_MHz": 34.5}}}, "ground_state": {"method": "r²SCAN+rVV10", "program": "dft", "energy_above_hull_meV_per_atom": 368, "magnetic_order": "none"}, "notes_on_the_results": {"notes": ["By Löwdin's projections, Cl1's p orbital along the axis of Vzz holds 1.27 electrons, and the two across it 1.93 each on average; Cl2's p orbital along the axis of Vzz holds 1.27 electrons, and the two across it 1.93 each on average. These counts move charge from anions to cations, so they compare only between sites with like neighbours, and to about 0.03 electron. In our tests such counts followed large changes of a gradient, but not always those of about 10%.", "Where the asymmetry is near 1, Vzz's sign and axis say little.", "The remaining notes are on the crystal's structure and ground state.", "Its volume ends 6% smaller than in the measured structure from which it began. The calculation leaves out thermal and zero-point expansion.", "In our tests on crystals of molecules, so narrow a gap in r²SCAN+rVV10 was typically 25 to 40% narrower than HSE06's, which may itself be too narrow."]}, "run_times": {"this_property": ["r²SCAN+rVV10 single point with electric field gradients (66 atoms, 72 k-points): 40 s on 16 vCPUs (Intel Xeon).", "r²SCAN+rVV10 single point (66 atoms, 72 k-points): 60 s on 16 vCPUs (Intel Xeon).", "Together these used 27 vCPU-minutes."]}}